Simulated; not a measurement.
{"formula": "C11H15NO7S2V", "space_group": "P-1", "property": "effective masses", "method": {"name": "r²SCAN+rVV10 without spin–orbit coupling or phonons, as the bare bands' conductivity masses, averaged over each edge's carriers at 300 K", "program": "The DFT code and BoltzTraP2 26.3.1"}, "notes": ["A carrier's mass is the harmonic mean over directions.", "The distance to the next band is the least at one k-point, among the states within 0.1 eV of the edge.", "A density-of-states mass is that of one band with both spins which would hold as many carriers.", "The moments are held in their order, which a real crystal may have lost at 300 K. Another order, even of nearly the same energy, can halve or double a heavy mass.", "Values are capped at 50 mₑ. A heavier mass is only rough, and the interpolation's noise can make it far too light.", "Coordinates of k are in the reciprocal axes of the conventional cell.", "The remaining notes are on the crystal's structure and ground state.", "Without a U, the gap in r²SCAN+rVV10 of a compound with moments on an open d shell can be several times too narrow.", "r²SCAN+rVV10 can choose the wrong magnetic order, or give one to a crystal that really has none."], "caution": "Some of these results are doubtful; see the notes after them.", "structure": {"cell": {"a": 8.245, "b": 9.044, "c": 11.21, "alpha": 82.39, "beta": 68.68, "gamma": 70.34}, "sites": [["N", "2i", 0.1965, 0.0848, 0.263], ["H", "2i", 0.0106, 0.3063, 0.8776], ["H", "2i", 0.0264, 0.785, 0.3588], ["H", "2i", 0.1045, 0.8394, 0.0676], ["H", "2i", 0.1288, 0.1114, 0.9246], ["H", "2i", 0.2167, 0.4918, 0.9817], ["H", "2i", 0.2248, 0.3086, 0.6602], ["H", "2i", 0.2921, 0.098, 0.6462], ["H", "2i", 0.3127, 0.5065, 0.8105], ["H", "2i", 0.3219, 0.489, 0.4815], ["H", "2i", 0.3387, 0.6464, 0.2197], ["H", "2i", 0.3756, 0.6036, 0.9084], ["H", "2i", 0.4346, 0.432, 0.3172], ["H", "2i", 0.4646, 0.189, 0.6185], ["H", "2i", 0.4325, 0.2068, 0.8845], ["H", "2i", 0.4377, 0.6297, 0.5758], ["V", "2i", 0.1088, 0.3374, 0.2792], ["C", "2i", 0.0016, 0.795, 0.0591], ["C", "2i", 0.074, 0.0109, 0.3213], ["C", "2i", 0.1104, 0.8748, 0.6088], ["C", "2i", 0.1224, 0.8492, 0.3106], ["C", "2i", 0.2671, 0.5657, 0.901], ["C", "2i", 0.3014, 0.7712, 0.2343], ["C", "2i", 0.3313, 0.2036, 0.6123], ["C", "2i", 0.3684, 0.0128, 0.1943], ["C", "2i", 0.4278, 0.3986, 0.4152], ["C", "2i", 0.4281, 0.8517, 0.1756], ["C", "2i", 0.4757, 0.1274, 0.1441], ["O", "2i", 0.0537, 0.5263, 0.279], ["O", "2i", 0.066, 0.3249, 0.1111], ["O", "2i", 0.1139, 0.7286, 0.6243], ["O", "2i", 0.1659, 0.2832, 0.4423], ["O", "2i", 0.2425, 0.919, 0.5454], ["O", "2i", 0.3601, 0.9157, 0.9191], ["O", "2i", 0.3781, 0.272, 0.1751], ["S", "2i", 0.0819, 0.7383, 0.897], ["S", "2i", 0.3632, 0.2241, 0.4458]], "relaxed_in": "r²SCAN+rVV10", "starting_structure": "a measured one from the Crystallography Open Database"}, "values": {"electron_mass_mₑ": 12, "electron_masses_by_direction_mₑ": {"at 10° from b": 7.3, "at 19° from the normal to the ab plane": 11, "at 24° from a": "over 50"}, "electron_density_of_states_mass_mₑ": 6.0, "effective_density_of_conduction_states_at_300_K_per_cm3": 3.7e+20, "conduction_bottom_at": "near k = (0.26, 0.03, 0.2)", "distance_to_the_next_conduction_band_of_its_spin_eV": 0.02, "distance_to_the_conduction_bottom_of_the_other_spin_eV": 0.1, "hole_mass_mₑ": 37, "hole_masses_by_direction_mₑ": {"along a": 13, "at 16° from the normal to the ab plane": "over 50", "at 17° from the normal to the ac plane": "over 50"}, "hole_density_of_states_mass_mₑ": 11, "effective_density_of_valence_states_at_300_K_per_cm3": 8.8e+20, "valence_top_at": "zone-boundary point k = (0.5, 0.5, 0)", "distance_to_the_next_valence_band_of_its_spin_eV": 0.01, "distance_to_the_valence_top_of_the_other_spin_eV": 1.54}, "ground_state": {"method": "r²SCAN+rVV10", "program": "dft", "energy_above_hull_meV_per_atom": 201, "magnetic_order": "ferromagnetic", "kind_of_order_is_decided_in_this_method": false}, "notes_on_the_results": {"notes": ["The conduction band comes within 0.02 eV of its bottom at the zone-boundary point k = (0.5, 0, 0.5) too.", "Electrons, whose edge lies at a point near k = (0.26, 0.03, 0.2): 7.31 mₑ at 10° from b, 10.6 at 19° from the normal to the ab plane and 70 at 24° from a, with a harmonic mean of 12.2. Their band comes within 0.02 eV of that edge at the zone-boundary point k = (0.5, 0, 0.5), where the gap counts as direct. Their density-of-states mass, that of one band with both spins which would hold as many carriers as all their valleys do, is 6.00 mₑ. At the edge's own wavevector, the next band of its spin lies 0.18 eV higher. Among the states within 0.1 eV of the edge, that vertical distance falls to about 0.02 eV. The other spin's edge lies about 0.10 eV higher.", "The valence band comes within 0.02 eV of its top at the zone-boundary point k = (0.5, 0, 0.5) too.", "Holes, whose edge lies at the zone-boundary point k = (0.5, 0.5, 0): 13.0 mₑ along a, 360 at 16° from the normal to the ab plane and 2400 at 17° from the normal to the ac plane, with a harmonic mean of 37.3. Their band comes within 0.02 eV of that edge at the zone-boundary point k = (0.5, 0, 0.5), where the gap counts as direct. Their density-of-states mass, that of one band with both spins which would hold as many carriers as all their valleys do, is 10.7 mₑ. At the edge's own wavevector, the next band of its spin lies 0.03 eV lower. Among the states within 0.1 eV of the edge, that vertical distance falls to about 0.01 eV. The other spin's edge lies about 1.54 eV lower.", "The gap of these bands, 1.71 eV, is well under HSE06's, 3.59, but HSE06 can overstate the gaps of such compounds, so either may be the nearer.", "The remaining notes are on the crystal's structure and ground state.", "The magnetic order is undecided, since the lowest states are too close to rank with confidence."], "on_the_method": {"known_error": "We have no test on magnets or on crystals of molecules or on bands as narrow as its electrons' and holes', whose masses depend strongly on the functional, and whose real carriers often hop as small polarons."}}, "run_times": {"this_property": ["r²SCAN+rVV10 single point with band energies, 5 runs (74 atoms, 60 k-points, spin-polarised): from 56 s (bands at 1 k-point) to 6.6 min (bands at 320 k-points) on 16 vCPUs (Intel Xeon), summing to 18 min.", "BoltzTraP2, band interpolation and Boltzmann transport (74 atoms, 10 bands, 219 irreducible k-points): 3 s on 4 vCPUs (Intel Xeon).", "Together these used 4.9 vCPU-hours."]}}